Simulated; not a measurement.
{"formula": "La4Ag2N", "space_group": "P2_1/m", "property": "electric field gradients and quadrupole couplings", "method": {"name": "r²SCAN", "program": "dft", "known_error": "In our tests on 74 crystals, none a known magnet or with a U, 83 quadrupole couplings lay typically 10% from the measured ones, but small ones can be far off, and in four salts with nearly degenerate d orbitals Fe's Mössbauer splittings were mostly 1.6 to 3 times too large."}, "notes": ["The gradients are for atoms at rest. Vzz is the tensor's principal value of largest size. A coupling is the size of eQVzz/h, for the isotope's tabulated quadrupole moment Q (Stone, IAEA, INDC(NDS)-0833, 2021). A site's number counts its element's sites in the structure's order.", "The gradients are those of the magnetic state, whose order, uneven filling of the orbitals or slight distortion can give a site a gradient or an asymmetry that the structure's symmetry forbids. Where it makes a site's atoms differ, the largest is given. An NQR line leaves out the hyperfine field of that order, which would split it."], "caution": "Some of these results are doubtful; see the notes after them.", "structure": {"cell": {"a": 7.309, "b": 7.349, "c": 8.234, "beta": 106.57}, "sites": [["La", "2e", 0.0847, 0.25, 0.3833], ["La", "2e", 0.0854, 0.25, 0.9109], ["La", "4f", 0.482, 0.0062, 0.2434], ["Ag", "2e", 0.7302, 0.25, 0.062], ["Ag", "2e", 0.7383, 0.25, 0.5548], ["N", "2e", 0.2587, 0.25, 0.1911]], "relaxed_in": "r²SCAN", "starting_structure": "a calculated one from the Alexandria database"}, "values": {"sites": {"La1": {"Vzz_1e21_V_per_m2": -18.8, "asymmetry": 0.06, "isotope": "139La", "quadrupole_coupling_size_MHz": 93.7, "highest_NQR_line_MHz": 20.1}, "La2": {"Vzz_1e21_V_per_m2": -20.3, "asymmetry": 0.12, "isotope": "139La", "quadrupole_coupling_size_MHz": 101, "highest_NQR_line_MHz": 21.6}, "La3": {"Vzz_1e21_V_per_m2": -13.1, "asymmetry": 0.09, "isotope": "139La", "quadrupole_coupling_size_MHz": 65.0, "highest_NQR_line_MHz": 13.9}, "Ag1": {"Vzz_1e21_V_per_m2": -8.39, "asymmetry": 0.94}, "Ag2": {"Vzz_1e21_V_per_m2": -9.92, "asymmetry": 0.38}, "N": {"Vzz_1e21_V_per_m2": 0.92, "asymmetry": 0.92, "Vzz_axis": "along b", "isotope": "14N", "quadrupole_coupling_size_MHz": 0.454, "highest_NQR_line_MHz": 0.445}}}, "ground_state": {"method": "r²SCAN", "program": "dft", "energy_above_hull_meV_per_atom": 71, "magnetic_order": "ferromagnetic", "kind_of_order_is_decided_in_this_method": false}, "notes_on_the_results": {"notes": ["By Löwdin's projections, N's p orbital along the axis of Vzz holds 1.35 electrons, and the two across it 1.35 each on average. These counts move charge from anions to cations, so they compare only between sites with like neighbours, and to about 0.03 electron. In our tests an imbalance of under 0.2 electron followed the gradient poorly.", "At La1, La2, La3, Ag1 and Ag2, a coarser mesh of k-points may change the gradient by up to a quarter, or by 0.04 × 10²¹ V/m² where it is small.", "Where the asymmetry is near 1, Vzz's sign and axis say little.", "The remaining notes are on the crystal's structure and ground state.", "Another structure of this formula, one from Alexandria in space group C2/m, lies 58 meV per atom below the crystal.", "The magnetic order is undecided, since a rougher run with opposed spins, which are slight within the atomic spheres, ended near or below parallel spins and wasn't followed up. DFT often gives a metal weak moments that the real one lacks, so this one's may not be real."]}, "run_times": {"this_property": ["r²SCAN single point with electric field gradients, 2 runs (14 atoms, spin-polarised): 68 s (252 k-points) and 80 s (490 k-points) on 16 vCPUs (AMD EPYC).", "r²SCAN single point (14 atoms, 252 k-points, spin-polarised): 4.0 min on 16 vCPUs (Intel Xeon).", "Together these used 1.7 vCPU-hours."]}}